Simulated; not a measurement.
{"material": "amorphous Ba₂Nb₂O₇ on GaN", "family": "amorphous insulators on GaN and silicon carbide", "design": {"channel": "GaN", "host": "Ba", "guest": "Nb", "share": 0.5, "nitrogen": 0}, "what": "one cell of amorphous Ba₂Nb₂O₇", "formula": "Ba18Nb18O63", "method": "Quenched from the melt with the learned potential PET-MAD, which also gave the vibrations, and relaxed with its cell in r²SCAN (our DFT code). The gap with vibrations is from one snapshot, so its difference from the gap at rest is noisy. A gap is at Γ. It passes over one filled level for every 20 anions, and up to as many empty ones that are spread over fewer than ten atoms. The number of empty levels that are passed over is 2 in r²SCAN, 2 in HSE06, and in dielectric-dependent PBE0 3 at rest and 2 in the snapshot. So those four gaps may not all end on the same level. With 2 empty levels passed over in each, and the same filled ones, the gaps would be 4.36, 5.43, 6.68 and 6.38 eV. Our DFT code is version 0.2.0, and VASP is version 6.6.1, in our patched build r10. PET-MAD gives forces in two ways, as the gradient of its energy and by a quicker direct prediction, which needn't agree with it. This cell was quenched with the gradient, and the glasses in the method's own check against measurements with the direct forces. The optical permittivity is from r²SCAN in VASP.", "check_against_measurements": {"summary": "Barriers for holes were compared with 18 photoemission values from three groups, mostly of simple oxides on GaN. A change of insulator within one group's values was 0.63 eV off, against 1.03 eV for predicting no change, but among the metal oxides alone it was hardly better than predicting no change. Barriers for electrons failed the same check (1.6 eV off, no better than no change), and oxynitrides, the interface's own dipole and the other properties are unchecked.", "properties": {"barrier for holes": {"bar": "missed, with an error in a change of 0.63 eV, where 0.5 was allowed and predicting no change gives 1.03", "least_change_taken_as_resolved": "0.65 eV"}}, "failed": {"barrier for electrons": "an error in a change of 1.63 eV, against a bar of 0.50 and 1.60 for predicting no change"}}, "known_limit": "Against 12 measured cases on GaN and SiC, ten of this method's conduction edges were within about 0.8 eV, as often high as low. MgO's was about 3 eV too low, and that of an oxide of Al and Ti 1.5 eV too high. So a change in the barrier for electrons between insulators was no better than predicting none.", "caveats": ["By our own rule, a cell is partly crystallised if its cations' strongest Bragg peak is over half a perfect crystal's. Glassy ones have 0.15 to 0.4 of it, and some lie between.", "The hybrid's gaps of these glasses can miss those of real films by about 2 eV either way. Silica's is 9.9 eV against a measured 8.9 (Afanas'ev and Stesmans, 2000), and MgO's barriers on GaN are 2.3 eV for holes and 0.1 for electrons, against a measured 1.2 and 2.8 (Supardan and colleagues, 2019)."], "quench_ps": 14.1, "partly_crystallised": false, "density_g_cm3": 4.604, "optical_permittivity_zz": 3.309, "gap_ev": {"r2scan": 4.355, "hse06": 5.426, "dielectric_dependent_pbe0": 6.815, "dielectric_dependent_pbe0_with_vibrations": 6.375}, "cations": {"Ba": {"anions_around": 6.722, "median_bond_angstrom": 2.749}, "Nb": {"anions_around": 4.944, "median_bond_angstrom": 1.875}}, "largest_force_left_ev_angstrom": 0.055, "structure_from_learned_potential": {"lattice_angstrom": [[12.307, 0.0, 0.0], [0.0, 12.307, 0.0], [0.0, 0.0, 12.307]], "sites_fractional": [["Ba", 0.4944, 0.8235, 0.718], ["O", 0.8653, 0.229, 0.2757], ["O", 0.4337, 0.9189, 0.538], ["Nb", 0.0425, 0.9087, 0.0065], ["Ba", 0.9392, 0.4112, 0.3746], ["Nb", 0.4836, 0.2095, 0.8818], ["Nb", 0.9091, 0.6793, 0.5228], ["Ba", 0.995, 0.8885, 0.3561], ["O", 0.9682, 0.2971, 0.9798], ["O", 0.2461, 0.0855, 0.5439], ["O", 0.9314, 0.6226, 0.8509], ["Nb", 0.651, 0.3536, 0.4584], ["O", 0.3434, 0.1764, 0.8297], ["O", 0.587, 0.482, 0.5278], ["O", 0.7723, 0.7321, 0.6295], ["Nb", 0.7419, 0.2324, 0.1976], ["Nb", 0.4349, 0.5359, 0.6061], ["O", 0.2115, 0.4591, 0.2813], ["Ba", 0.5686, 0.4839, 0.1727], ["Nb", 0.8167, 0.9018, 0.6378], ["O", 0.1164, 0.4525, 0.5116], ["O", 0.1622, 0.5282, 0.7441], ["O", 0.0016, 0.6628, 0.4077], ["O", 0.3793, 0.9666, 0.3109], ["Nb", 0.676, 0.6267, 0.5703], ["Ba", 0.1569, 0.0907, 0.7691], ["O", 0.6817, 0.3592, 0.3087], ["O", 0.1965, 0.5407, 0.0459], ["Nb", 0.2827, 0.9384, 0.5476], ["Ba", 0.8644, 0.6395, 0.0602], ["Ba", 0.0311, 0.1647, 0.1346], ["O", 0.6427, 0.1313, 0.2438], ["O", 0.7914, 0.0048, 0.532], ["O", 0.8095, 0.4358, 0.8899], ["Ba", 0.2848, 0.7297, 0.045], ["Ba", 0.4487, 0.7599, 0.3476], ["O", 0.4036, 0.548, 0.3285], ["Ba", 0.384, 0.2454, 0.6128], ["O", 0.086, 0.2706, 0.3092], ["O", 0.819, 0.7903, 0.4279], ["Ba", 0.2625, 0.3933, 0.8926], ["O", 0.9938, 0.4798, 0.1681], ["O", 0.1546, 0.0529, 0.3217], ["O", 0.9646, 0.5859, 0.6338], ["O", 0.3811, 0.4296, 0.5056], ["Nb", 0.1499, 0.1854, 0.4122], ["Nb", 0.8256, 0.29, 0.9638], ["O", 0.6894, 0.9102, 0.72], ["O", 0.3483, 0.6533, 0.5802], ["O", 0.0779, 0.9311, 0.1553], ["O", 0.3021, 0.9631, 0.1029], ["O", 0.185, 0.3042, 0.7019], ["Nb", 0.3476, 0.4074, 0.3475], ["O", 0.1998, 0.8511, 0.4582], ["O", 0.9089, 0.8492, 0.9855], ["Nb", 0.7402, 0.7694, 0.2963], ["Ba", 0.5968, 0.4675, 0.8374], ["O", 0.6254, 0.8698, 0.287], ["O", 0.7489, 0.5286, 0.7007], ["O", 0.171, 0.3174, 0.0779], ["O", 0.7942, 0.2058, 0.8458], ["O", 0.6048, 0.7144, 0.4767], ["O", 0.2492, 0.9034, 0.6901], ["O", 0.7939, 0.5716, 0.4815], ["O", 0.0432, 0.0447, 0.9442], ["O", 0.6346, 0.8608, 0.0123], ["Nb", 0.8793, 0.5104, 0.7699], ["O", 0.9024, 0.9811, 0.7301], ["Ba", 0.5168, 0.0008, 0.1318], ["Ba", 0.8663, 0.1864, 0.6424], ["O", 0.1385, 0.8203, 0.9306], ["Ba", 0.601, 0.0275, 0.4324], ["O", 0.4595, 0.7278, 0.9049], ["Ba", 0.2028, 0.6346, 0.4203], ["O", 0.8096, 0.1609, 0.071], ["O", 0.6541, 0.6065, 0.997], ["O", 0.4676, 0.3392, 0.9591], ["Nb", 0.1375, 0.4448, 0.1447], ["O", 0.723, 0.3476, 0.0847], ["O", 0.9594, 0.8141, 0.5875], ["Nb", 0.1043, 0.423, 0.6566], ["O", 0.57, 0.2347, 0.4893], ["O", 0.7051, 0.6355, 0.2398], ["O", 0.4026, 0.4594, 0.7274], ["O", 0.5534, 0.622, 0.6776], ["O", 0.8525, 0.8078, 0.2088], ["O", 0.4389, 0.338, 0.2614], ["O", 0.5533, 0.2564, 0.76], ["Ba", 0.7644, 0.9998, 0.9111], ["O", 0.2434, 0.7907, 0.2468], ["O", 0.278, 0.271, 0.4202], ["Ba", 0.0946, 0.7331, 0.7451], ["O", 0.046, 0.1908, 0.5196], ["O", 0.7835, 0.3285, 0.5146], ["Nb", 0.2499, 0.942, 0.2392], ["O", 0.5564, 0.0973, 0.9511], ["O", 0.9615, 0.384, 0.7154], ["Nb", 0.5657, 0.7288, 0.0121], ["O", 0.4805, 0.7128, 0.135]]}, "structure_after_r2scan": {"lattice_angstrom": [[12.713, 0.315, 0.288], [0.315, 12.079, -0.032], [0.288, -0.032, 12.117]], "sites_fractional": [["Ba", 0.4696, 0.8318, 0.7134], ["O", 0.8758, 0.2106, 0.2835], ["O", 0.4236, 0.9267, 0.5283], ["Nb", 0.0561, 0.8972, 0.0138], ["Ba", 0.9373, 0.3968, 0.3878], ["Nb", 0.4878, 0.2255, 0.8872], ["Nb", 0.909, 0.6732, 0.5206], ["Ba", 0.9735, 0.91, 0.3656], ["O", 0.9662, 0.294, 0.9703], ["O", 0.2361, 0.1028, 0.538], ["O", 0.903, 0.6039, 0.8582], ["Nb", 0.6535, 0.3432, 0.4669], ["O", 0.3558, 0.1863, 0.836], ["O", 0.5919, 0.4826, 0.525], ["O", 0.7654, 0.7264, 0.6368], ["Nb", 0.7559, 0.2201, 0.2067], ["Nb", 0.4399, 0.5421, 0.5939], ["O", 0.2315, 0.4675, 0.2741], ["Ba", 0.5832, 0.4837, 0.1758], ["Nb", 0.7951, 0.8959, 0.6137], ["O", 0.1245, 0.4599, 0.5153], ["O", 0.142, 0.5378, 0.7498], ["O", 0.0005, 0.6579, 0.4021], ["O", 0.3636, 0.9709, 0.3141], ["Nb", 0.6784, 0.6267, 0.5667], ["Ba", 0.1807, 0.1036, 0.7947], ["O", 0.6912, 0.349, 0.3157], ["O", 0.1836, 0.5399, 0.0559], ["Nb", 0.2769, 0.9524, 0.5392], ["Ba", 0.8684, 0.6284, 0.0776], ["Ba", 0.0387, 0.1657, 0.1327], ["O", 0.659, 0.1205, 0.2488], ["O", 0.819, 0.0094, 0.5128], ["O", 0.7887, 0.4134, 0.8796], ["Ba", 0.295, 0.7118, 0.0523], ["Ba", 0.4491, 0.7618, 0.3521], ["O", 0.4185, 0.5478, 0.3217], ["Ba", 0.3797, 0.2513, 0.6115], ["O", 0.1059, 0.2935, 0.2911], ["O", 0.8117, 0.7964, 0.4414], ["Ba", 0.2592, 0.41, 0.8898], ["O", 0.9966, 0.4711, 0.1824], ["O", 0.1497, 0.0666, 0.317], ["O", 0.9551, 0.5762, 0.6353], ["O", 0.3941, 0.4288, 0.4986], ["Nb", 0.1573, 0.2026, 0.4028], ["Nb", 0.8293, 0.2764, 0.963], ["O", 0.6504, 0.9215, 0.6374], ["O", 0.3595, 0.6654, 0.5597], ["O", 0.0796, 0.9201, 0.1657], ["O", 0.2955, 0.9598, 0.1042], ["O", 0.1846, 0.3113, 0.7071], ["Nb", 0.3605, 0.4089, 0.3384], ["O", 0.1929, 0.8684, 0.4539], ["O", 0.9348, 0.8307, 0.9796], ["Nb", 0.7337, 0.7681, 0.3078], ["Ba", 0.5847, 0.4846, 0.8346], ["O", 0.6211, 0.8702, 0.2883], ["O", 0.7406, 0.5193, 0.6925], ["O", 0.1718, 0.3138, 0.067], ["O", 0.8074, 0.1807, 0.8496], ["O", 0.6203, 0.7107, 0.4578], ["O", 0.2547, 0.9227, 0.6877], ["O", 0.7993, 0.5683, 0.4764], ["O", 0.0528, 0.0347, 0.9488], ["O", 0.6176, 0.8712, 0.0061], ["Nb", 0.8619, 0.4947, 0.768], ["O", 0.8513, 0.9535, 0.736], ["Ba", 0.5078, 0.018, 0.1442], ["Ba", 0.8797, 0.1721, 0.6459], ["O", 0.1564, 0.8107, 0.9351], ["Ba", 0.6067, 0.0228, 0.4492], ["O", 0.4712, 0.7116, 0.9023], ["Ba", 0.2003, 0.6426, 0.4204], ["O", 0.8263, 0.1471, 0.0748], ["O", 0.6645, 0.6115, 0.9983], ["O", 0.4629, 0.3606, 0.9613], ["Nb", 0.1382, 0.4344, 0.1563], ["O", 0.7356, 0.3378, 0.0938], ["O", 0.9524, 0.8077, 0.5845], ["Nb", 0.0973, 0.4292, 0.6598], ["O", 0.5663, 0.2316, 0.4945], ["O", 0.7154, 0.6339, 0.2409], ["O", 0.3985, 0.4759, 0.7213], ["O", 0.549, 0.6323, 0.6658], ["O", 0.8435, 0.8122, 0.2188], ["O", 0.4515, 0.3317, 0.2493], ["O", 0.5572, 0.2689, 0.7617], ["Ba", 0.7716, 0.9887, 0.9356], ["O", 0.2544, 0.7823, 0.2501], ["O", 0.2842, 0.2778, 0.4113], ["Ba", 0.0365, 0.7357, 0.7738], ["O", 0.0448, 0.2261, 0.5021], ["O", 0.7776, 0.3099, 0.5273], ["Nb", 0.2439, 0.9374, 0.2437], ["O", 0.5622, 0.118, 0.965], ["O", 0.9588, 0.3747, 0.7124], ["Nb", 0.5675, 0.7309, 0.0105], ["O", 0.4854, 0.7114, 0.1372]]}, "run_times": ["r²SCAN and HSE06 on the channel's crystal in our DFT code (4 atoms): 11 s on 16 vCPUs (Intel Xeon).", "melt and quench of the insulator on the channel with PET-MAD, 10 runs (276 atoms): 1,013 to 7,109 s each on 16 vCPUs (AMD EPYC).", "r²SCAN relaxation of the stack in our DFT code, 10 runs (366 atoms): 547 to 914 s each on 16 vCPUs (AMD EPYC).", "melt, quench and vibrations of the glass with PET-MAD, on its energy's gradient, 6 runs (99 atoms): 1,965 to 2,122 s each on 4 vCPUs (Intel Xeon).", "r²SCAN relaxation of the glass in our DFT code, 6 runs (99 atoms): 332 to 1,158 s each on 16 vCPUs (AMD EPYC, Intel Xeon).", "levels of the glass in our DFT code, once with HSE06 and twice with dielectric-dependent PBE0, 6 runs (99 atoms): 512 to 792 s each on 16 vCPUs (Intel Xeon)."]}